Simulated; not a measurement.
{"formula": "CuBC4N4", "space_group": "P-43m", "property": "surface energy and band edges", "of": {"face": "(2 2 1)", "terminations": ["N (out of CuCN), with C (out of 3 C) at 1.11 Å, N (out of CuCN) at 1.79 Å and B at 2.63 Å beneath it as cut", "N, with CuC (out of CuCN) at 0.67 Å, 2 N at 1.05 Å, 2 C (out of 3 C) at 1.28 Å, B at 1.58 Å, N at 1.80 Å, CuC (out of CuCN) at 2.47 Å and 2 N at 2.85 Å beneath it as cut"]}, "method": {"name": "r²SCAN on a slab", "program": "dft"}, "notes": ["The cut isn't flat, but goes round some atoms.", "The cut breaks 4.6 Cu–N (1.93 Å) bonds per nm², for the two new faces together.", "The slab's two sides differ, so its energy and stress are their means, and any pair of numbers is in the order of the terminations.", "The slab is bare and stoichiometric. A learned potential (PET-OMat) chose its cut.", "The remaining notes are on the crystal's structure and ground state.", "The gap in r²SCAN is typically 20 to 30% too narrow, by our tests."], "caution": "Some of these results are doubtful; see the notes after them.", "values": {"mean_surface_energy_J_per_m2": null, "ionisation_energy_eV": null, "electron_affinity_eV": null}, "structure": {"cell": {"a": 5.385}, "sites": [["Cu", "1a", 0, 0, 0], ["B", "1b", 0.5, 0.5, 0.5], ["C", "4e", 0.3303, 0.3303, 0.3303], ["N", "4e", 0.2067, 0.2067, 0.2067]], "relaxed_in": "r²SCAN", "starting_structure": "a measured one from the Crystallography Open Database", "slab": {"atoms": 90, "thickness_A": 16.2, "surface_cell": {"a": 7.62, "b": 12.04, "gamma": 71.6}}}, "ground_state": {"method": "r²SCAN", "program": "dft", "energy_above_hull_meV_per_atom": 492, "magnetic_order": "none"}, "notes_on_the_results": {"notes": ["As cut, the slab seems to have an electric field inside, from a polar cut or from charge that passes between its sides, and it wasn't relaxed. Another termination of this face needn't have one. Such a field tilts a slab's levels, and makes its energy depend on its thickness. So its figures are unreliable, and none is given as a value."], "on_the_method": {"known_error": "None applies, since it gives no value."}}, "run_times": {"this_property": ["The learned potential PET-OMat, first guess at the structure, which DFT may not use (10 atoms): 9 s on 4 vCPUs (Intel Xeon).", "The learned potential PET-OMat, screening and relaxations of candidate slabs, 5 runs (at most 128 atoms): from 3.5 min (1 face) to 12 min (8 faces) on 16 vCPUs, summing to 38 min.", "r²SCAN relaxation in a fixed cell, 2 runs (9 k-points, cell with vacuum, 5 steps): 25 s (30 atoms) and 38 s (50 atoms) on 4 vCPUs (AMD EPYC 9R45).", "r²SCAN single point, 9 runs: from 5 s (10 atoms, 72 k-points) to 3.8 min (60 atoms, 64 k-points, cell with vacuum) on 4 vCPUs, summing to 8.3 min.", "r²SCAN single point, 2 runs (9 k-points, cell with vacuum): 39 s (80 atoms) and 62 s (90 atoms) on 16 vCPUs.", "r²SCAN single point with band energies (50 atoms, 12 k-points, bands at 22 k-points, cell with vacuum): 4 s on one H100 GPU.", "r²SCAN single point with band energies (10 atoms, 54 k-points, bands at 1 k-point): 8 s on 4 vCPUs (Intel Xeon Platinum 8259CL).", "HSE06 single point with band energies (10 atoms, 32 k-points, bands at 2 k-points): 15 s on 16 vCPUs (AMD EPYC).", "r²SCAN single point with band energies (10 atoms, 32 k-points, bands at 1 k-point): 5 s on 4 vCPUs (Intel Xeon).", "r²SCAN single point with band energies (80 atoms, 9 k-points, bands at 14 k-points, cell with vacuum): 66 s on 16 vCPUs (AMD EPYC).", "r²SCAN single point, 4 runs: from 10 s (10 atoms, 80 k-points) to 81 s (10 atoms, 1,485 k-points) on 4 vCPUs (Intel Xeon), summing to 3.8 min.", "r²SCAN single point, 4 runs (cell with vacuum): from 16 s (50 atoms, 9 k-points) to 3.7 min (80 atoms, 55 k-points) on 16 vCPUs (AMD EPYC), summing to 5.1 min.", "HSE06 single point, 2 runs (cell with vacuum): 41 s (50 atoms, 4 k-points) and 81 s (30 atoms, 6 k-points) on 16 vCPUs.", "r²SCAN relaxation in a fixed cell, 2 runs (6 k-points, cell with vacuum): 35 s (50 atoms, 5 steps) and 51 s (80 atoms, 6 steps) on 16 vCPUs.", "Together these used 14 vCPU-hours and 4 s of an H100.", "These runs were for 5 cuts of its faces together."]}}